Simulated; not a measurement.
{"formula": "Ba6In2O", "space_group": "Fm-3m", "property": "surface energy and work function", "of": {"face": "(1 0 0)", "terminations": ["Ba4O, with Ba at 2.70 Å beneath it as cut", "Ba, with 2 In at 0.11 Å beneath it as cut"]}, "method": {"name": "r²SCAN on a slab", "program": "dft", "known_error": "In our r²SCAN tests on four faces of Fe and Ni, work functions were 0.25 to 1.0 eV too low, and Fe's mean surface energy matched measurement; other magnets' are untested."}, "notes": ["The slab was started in the crystal's magnetic order, and no other was tried at the face.", "The surface stress is rough: in our test on one face of a metal, it went from 0.8 to 1.9 N/m with the mesh and the thickness.", "The cut breaks 12.7 Ba–In (3.97 Å) and 1.6 Ba–O (2.70 Å) bonds per nm², for the two new faces together.", "The slab's two sides differ, so its energy and stress are their means, and any pair of numbers is in the order of the terminations.", "The slab is bare and stoichiometric. A learned potential (PET-OMat) chose its cut and starting positions, from which r²SCAN relaxed it, with its middle held. A reconstruction may have been missed, and no other thickness was tried.", "The remaining notes are on the crystal's structure and ground state.", "r²SCAN can give a metal moments that are too large, or that the real one lacks, and can choose the wrong order."], "caution": "Some of these results are doubtful; see the notes after them.", "structure": {"cell": {"a": 11.235}, "sites": [["Ba", "24e", 0.24, 0, 0], ["In", "8c", 0.25, 0.25, 0.25], ["O", "4a", 0, 0, 0]], "relaxed_in": "r²SCAN", "starting_structure": "a calculated one from the Alexandria database", "slab": {"atoms": 18, "thickness_A": 11.2, "surface_cell": {"a": 7.94, "b": 7.94, "gamma": 90.0}}}, "values": {"mean_surface_energy_J_per_m2": 0.39, "work_function_eV": [2.51, 2.3], "mean_tensile_surface_stress_averaged_over_directions_N_per_m": 0.4, "outer_atoms_move_out_from_slab_middle_A": [{"Ba": 0.01, "O": -0.17}, {"Ba": 0.37}]}, "ground_state": {"method": "r²SCAN", "program": "dft", "energy_above_hull_meV_per_atom": 57, "magnetic_order": "ferromagnetic", "kind_of_order_is_decided_in_this_method": false}, "notes_on_the_results": {"notes": ["Relaxed in a learned potential, the crystal itself gains a little by distorting, which may have lowered this surface energy by up to 0.03 J/m².", "The atoms of so soft a crystal can stay where the learned potential left them, with forces under the limit, so the outer atoms' moves are unsure.", "The remaining notes are on the crystal's structure and ground state.", "Another structure of this formula, one from Alexandria in space group P2_1/c, lies 32 meV per atom below the crystal.", "The magnetic order is undecided, since no order with opposed spins was tried."]}, "run_times": {"this_property": ["The learned potential PET-OMat, first guess at the structure, which DFT may not use (9 atoms): 8 s on 4 vCPUs (AMD EPYC).", "The learned potential PET-OMat, screening and relaxations of candidate slabs, 3 runs (at most 96 atoms): from 34 s (1 face) to 5.0 min (7 faces) on 16 vCPUs (AMD EPYC), summing to 6.5 min.", "r²SCAN relaxation in a fixed cell, 4 runs (spin-polarised, cell with vacuum): from 97 s (18 atoms, 25 k-points, 5 steps) to 62 min (45 atoms, 12 k-points, 17 steps) on 16 vCPUs (Intel Xeon), summing to 89 min.", "r²SCAN single point, 10 runs (spin-polarised): from 43 s (9 atoms, 490 k-points) to 18 min (45 atoms, 20 k-points, cell with vacuum) on 16 vCPUs, summing to 53 min.", "Together these used 40 vCPU-hours.", "These runs were for 4 cuts of its faces together."]}}